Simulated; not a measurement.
{"formula": "Cs2PbSn2S4", "space_group": "C2/m", "property": "relaxed structure and formation energy", "method": {"name": "r²SCAN+rVV10", "program": "dft"}, "notes": ["A learned potential took the relaxation's first steps, and DFT finished it. No distortion of lower symmetry was looked for, except any that an order of spins or orbitals brings, so the crystal may be unstable against one.", "The values with spin–orbit coupling rest on a further run, with no atom moved. All the others leave it out. In our tests on four compounds of Pb, formation energies lay 0.12 eV per atom below measured enthalpies on average without the coupling, and 0.03 below with it.", "The hull is built from a list of measured and predicted phases of these elements, in the same method. Most of those were relaxed by a learned potential and then loosely by DFT, which in a few left the potential's cell as it was.", "Without spin–orbit coupling, which lowers free atoms of Tl, Pb, Bi and Po, the cohesive energy is too high.", "A label such as S1 counts that element's sites, in the structure's order.", "The formation energy is relative to bcc Cs, fcc Pb, grey Sn and orthorhombic S₈.", "Our list of phases has no other structure of this formula, so none was compared."], "caution": "Some of these results are doubtful; see the notes after them.", "structure": {"cell": {"a": 17.736, "b": 4.082, "c": 8.789, "beta": 118.24}, "sites": [["Cs", "4i", 0.1157, 0, 0.5337], ["Pb", "2a", 0, 0, 0], ["Sn", "4i", 0.3052, 0, 0.9489], ["S", "4i", 0.186, 0, 0.2369], ["S", "4i", 0.4541, 0, 0.1954]], "relaxed_in": "r²SCAN+rVV10", "before_relaxation": {"source": "a calculated one from the Alexandria database", "space_group": "C2/m", "cell": {"a": 18.205, "b": 4.167, "c": 8.887, "beta": 117.92}, "sites": [["Cs", "4i", 0.1189, 0, 0.5367], ["Pb", "2a", 0, 0, 0], ["Sn", "4i", 0.3105, 0, 0.9556], ["S", "4i", 0.1832, 0, 0.2302], ["S", "4i", 0.4579, 0, 0.1976]]}}, "values": {"formation_energy_eV_per_atom": -0.89, "energy_above_hull_meV_per_atom": 38, "cohesive_energy_eV_per_atom": 3.54, "band_gap_eV": 1.01, "gap_is_direct": false, "least_direct_gap_eV": 1.12, "density_g_per_cm3": 4.97, "volume_Å3_per_atom": 31.15, "magnetic_order": "none", "formation_energy_with_spin_orbit_eV_per_atom": -0.858, "band_gap_with_spin_orbit_eV": 0.92, "least_direct_gap_with_spin_orbit_eV": 1.02, "dimensions_of_bonding": 3, "is_polar": false, "nearest_neighbours_Å": {"Sn–S": 2.5, "Pb–S": 2.95, "Cs–S": 3.38}, "neighbours": {"Cs": "7 S at 3.38 to 3.76 Å and 1 Sn at 3.61 Å", "Pb": "6 S (2 at 2.95 and 4 at 3.02 Å) [PbS₆ octahedron, angles 84 to 96°]", "Sn": "3 S (1 at 2.50 and 2 at 2.66 Å) and 2 Sn at 3.24 Å [SnS₃, with angles of 100 and 101°]", "S1": "2 Sn at 2.66 Å (100° apart), 1 Pb at 2.95 Å and 3 Cs (1 at 3.38 and 2 at 3.73 Å)", "S2": "1 Sn at 2.50 Å, 2 Pb at 3.02 Å and 4 Cs (2 at 3.63 and 2 at 3.76 Å)"}, "shortest_distances_of_other_pairs_Å": {"Pb–Sn": 3.85, "Cs–Cs": 3.86}, "lowest_mixture_of_other_formulas": [{"formula": "CsSnS2", "space_group": "Pnma", "share_of_atoms": 0.444, "formation_energy_eV_per_atom": -1.012, "structure_is_from": "Alexandria"}, {"formula": "Cs3SnS3", "space_group": "C2/c", "share_of_atoms": 0.259, "formation_energy_eV_per_atom": -1.268, "structure_is_by_analogy": true}, {"formula": "PbS", "space_group": "Fm-3m", "share_of_atoms": 0.222, "formation_energy_eV_per_atom": -0.671, "structure_is_from": "the Materials Project"}, {"formula": "Sn", "share_of_atoms": 0.074}], "energy_above_that_mixture_meV_per_atom": 38}, "notes_on_the_results": {"notes": ["Through its 6 S, Pb shares edges with 2 Pb and 4 Sn. Through its 3 S, Sn shares edges with 2 Pb, and corners with 2 Sn (Sn–S–Sn 100°). That count leaves out Cs.", "No moments survive from a start with parallel spins.", "The band gap is indirect, from a point near k = (0.17, 0.13, 0.27) to the zone-boundary point k = (0, 0, 0.5). At their nearest, the two edges' k-points lie 0.27 Å⁻¹ apart. The least direct gap lies at a point near k = (0.01, 0.11, 0.5). Here k is in the reciprocal axes of the conventional cell.", "Spin–orbit coupling narrows the gap in r²SCAN+rVV10 little, if at all. In our tests on such compounds of Pb, Bi or Po, that gap was typically 20 to 30% narrower than HSE06's, which may itself be too wide."], "on_the_method": {"known_error": "On compounds with a large volume per atom in our tests, it missed measured formation enthalpies by 0.06 eV per atom and volumes by 1.7% on average. Its competing phases and elements may have used any of our builds. Put on one zero, their energies agreed within 0.13 meV per atom in nine of ten, but about one magnetic run in fifty ended in another state."}}, "run_times": {"relaxation_and_ground_state": ["The learned potential PET-MAD, first guess at the structure, which DFT may not use (9 atoms): 10 s on 4 vCPUs (AMD EPYC).", "r²SCAN+rVV10 single point, 3 runs (9 atoms): from 7 s (24 k-points) to 21 s (135 k-points) on 4 vCPUs (Intel Xeon), summing to 49 s.", "r²SCAN+rVV10 relaxation (9 atoms, 36 k-points, 8 steps): 13 s on 16 vCPUs (Intel Xeon).", "r²SCAN+rVV10 single point with band energies (9 atoms, 40 k-points, bands at 87 k-points): 9 s on 16 vCPUs (Intel Xeon).", "r²SCAN+rVV10 single point with band energies, 4 runs (9 atoms, 40 k-points): from 12 s (bands at 15 k-points) to 20 s (bands at 46 k-points) on 4 vCPUs (Intel Xeon), summing to 65 s.", "r²SCAN+rVV10+SOC single point with band energies (9 atoms, 24 k-points, bands at 12 k-points): 17 s on 16 vCPUs (Intel Xeon).", "Together these used 19 vCPU-minutes."]}}